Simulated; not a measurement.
{"conductor": "TiAl (L10)", "space_group": "P4/mmm (123)", "shape": "a free-standing (111) film", "atoms_in_the_bare_cut's_repeat": "Al17Ti17", "nominal_thickness_nm_at_r²SCAN's_lattice": 3.93, "series": ["The (111) films of TiAl (L10)"], "about": "The ballistic conductance counts the channels that are open along the current, with the atoms at rest. It's the most that this perfect periodic structure could pass, with ideal contacts, and isn't a resistivity: a real line conducts far less once it's longer than a mean free path, and roughness can scatter its surface's states most.", "method": "Plane-wave PAW DFT in VASP, in r²SCAN, PBEsol and RPBE, at 450 eV, with the datasets Al and Ti_pv, about 15 Å of vacuum and no dipole correction. The structure is r²SCAN's, and in PBEsol and RPBE it's scaled evenly to that method's own bulk volume, without being relaxed again. The self-consistent run, which gives the work function, has a Gaussian smearing of 0.06 eV, and k-points that span 60 Å or more. In its fixed potential we took the bands and their slopes at 160 k-points in r²SCAN. Our own script then continued each level linearly across its cell of that mesh, found the chemical potential at 300 K, and averaged the number of open channels over the electrons' energies. The bulk's values are calculated likewise, along the same direction. The nominal thickness is that of a layer that holds the conductor's atoms at the bulk's mean volume for an atom. The excess energy is at 0 K, over as much of the bulk crystal as its atoms make. 1 fΩ m² is 10⁻¹⁵ Ω m², and one quantum is 77.5 µS.", "structure_found_by": "It's a flat cut through the crystal. It keeps r²SCAN's bulk lattice along its plane, in the shortest repeat. PBEsol relaxed all its atoms, both as cut and from a shaken start with no symmetry. The shaken one ended no lower, to within 10 meV, so r²SCAN then relaxed the other. Longer repeats and other packings weren't searched, so it needn't be the lowest form, and a real film might reconstruct or break up. r²SCAN's relaxation has 0.1 eV of smearing, and k-points that span 40 Å or more. With those it also tried a start with parallel moments and one with mixed signs, and larger moments where a start didn't settle. The cell is 0.298 eV lower with moments, so it was relaxed again with them, and the other methods start from those. Each method's final run also started from larger moments, whose state is taken, with no further relaxation, if it's over 3 meV lower. Another magnetic order may be lower still.", "tests": "Our sums gave free electrons' exact conductance within 1% in one, two and three dimensions, but they can miscount at a node or a small gap, usually upwards, unless the mesh there is very fine. Several metals' bulk conductances are within about 1% of those that a second code, our DFT code, gave by another method, and CoSi's and CuAl2's within 3%. A finer mesh moved most tested bulks' by at most about 1%. In seven films, of Cu, Ru, Mo, NiAl, MoP, CoSi and NbAs, a cutoff of 600 eV, 5 Å more vacuum, denser k-points or a finer mesh for the bands moved r²SCAN's conductance by at most 1.1%, its excess energy by 0.4% and its work function by 0.03 eV (0.7%). ", "lab_check": "The conductance hasn't been checked against measurements. The work functions missed our check, on 24 clean faces of ten elements, in films of 1.5 nm or more, against Derry, Kern and Worth's recommended values (as arXiv:1902.07811 quotes them). On average r²SCAN's were 0.28 eV (5.9%) off, PBEsol's 0.20 eV (4.2%) and RPBE's 0.41 eV (8.7%), mostly too low, where our mark was 5%. Their changes between faces were 38 to 43% off, against a mark of 35%, though about 89% had the right sign.", "doubts": ["Its planes and directions are indexed in the four-atom, face-centred cell.", "Some of these results are doubtful; see the notes after them."], "results": {"r²SCAN": {"ballistic_conductance_along": {"[1-10]": {"in_quanta_of_2e2_over_h_per_nm_of_width": 27.5, "per_area_of_the_cross_section_per_fOhm_m2": 0.542, "the_bulk's_per_fOhm_m2": 0.841, "over_the_bulk's": 0.645, "quanta_with_the_chemical_potential_shifted_by_eV": {"-0.2": 27.5, "-0.1": 28.3, "+0.1": 26.3, "+0.2": 25.7}, "percent_in_the_up_spin": 50, "conductivity_over_the_bulk's_if_all_states_had_one_lifetime": 0.489}, "[11-2]": {"in_quanta_of_2e2_over_h_per_nm_of_width": 24.2, "per_area_of_the_cross_section_per_fOhm_m2": 0.477, "the_bulk's_per_fOhm_m2": 0.796, "over_the_bulk's": 0.599, "quanta_with_the_chemical_potential_shifted_by_eV": {"-0.2": 23.1, "-0.1": 23.3, "+0.1": 25.1, "+0.2": 26.1}, "percent_in_the_up_spin": 53, "conductivity_over_the_bulk's_if_all_states_had_one_lifetime": 0.436}}, "density_of_states_at_the_chemical_potential_per_eV_and_atom_of_the_conductor": 0.71, "the_bulk's_density_of_states": 0.778, "work_function_eV": 4.35, "excess_energy_eV_per_atom": 0.086, "excess_energy_per_nominal_surface_J_m2": 1.68, "moments_in_the_atoms'_spheres_muB": {"least": -0.5, "most": 1.12, "sum": 2.31}, "another_state_of_the_spins": {"from": "larger starting moments", "the_cell's_energy_over_the_state_above_eV": -0.001, "moments_muB": {"least": -0.44, "most": 1.12, "sum": 2.33}}}, "PBEsol": {"lengths_scaled_by": 0.9942, "ballistic_conductance_along": {"[1-10]": {"in_quanta_of_2e2_over_h_per_nm_of_width": 30.8, "per_area_of_the_cross_section_per_fOhm_m2": 0.61, "the_bulk's_per_fOhm_m2": 0.887, "over_the_bulk's": 0.687, "quanta_with_the_chemical_potential_shifted_by_eV": {"-0.2": 32.3, "-0.1": 31.1, "+0.1": 29.6, "+0.2": 28.2}, "percent_in_the_up_spin": 48, "conductivity_over_the_bulk's_if_all_states_had_one_lifetime": 0.512}, "[11-2]": {"in_quanta_of_2e2_over_h_per_nm_of_width": 25.8, "per_area_of_the_cross_section_per_fOhm_m2": 0.512, "the_bulk's_per_fOhm_m2": 0.84, "over_the_bulk's": 0.609, "quanta_with_the_chemical_potential_shifted_by_eV": {"-0.2": 27.6, "-0.1": 26.1, "+0.1": 25.9, "+0.2": 26.4}, "percent_in_the_up_spin": 52, "conductivity_over_the_bulk's_if_all_states_had_one_lifetime": 0.388}}, "density_of_states_at_the_chemical_potential_per_eV_and_atom_of_the_conductor": 0.946, "the_bulk's_density_of_states": 0.891, "work_function_eV": 4.38, "excess_energy_eV_per_atom": 0.096, "excess_energy_per_nominal_surface_J_m2": 1.9, "moments_in_the_atoms'_spheres_muB": {"least": -0.02, "most": 0.52, "sum": 1.22}}, "RPBE": {"lengths_scaled_by": 1.0112, "ballistic_conductance_along": {"[1-10]": {"in_quanta_of_2e2_over_h_per_nm_of_width": 28.5, "per_area_of_the_cross_section_per_fOhm_m2": 0.555, "the_bulk's_per_fOhm_m2": 0.842, "over_the_bulk's": 0.659, "quanta_with_the_chemical_potential_shifted_by_eV": {"-0.2": 31.0, "-0.1": 30.7, "+0.1": 27.2, "+0.2": 27.0}, "percent_in_the_up_spin": 50, "conductivity_over_the_bulk's_if_all_states_had_one_lifetime": 0.509}, "[11-2]": {"in_quanta_of_2e2_over_h_per_nm_of_width": 24.4, "per_area_of_the_cross_section_per_fOhm_m2": 0.475, "the_bulk's_per_fOhm_m2": 0.798, "over_the_bulk's": 0.595, "quanta_with_the_chemical_potential_shifted_by_eV": {"-0.2": 26.2, "-0.1": 24.6, "+0.1": 25.4, "+0.2": 26.7}, "percent_in_the_up_spin": 54, "conductivity_over_the_bulk's_if_all_states_had_one_lifetime": 0.41}}, "density_of_states_at_the_chemical_potential_per_eV_and_atom_of_the_conductor": 0.89, "the_bulk's_density_of_states": 0.905, "work_function_eV": 4.19, "excess_energy_eV_per_atom": 0.08, "excess_energy_per_nominal_surface_J_m2": 1.54, "moments_in_the_atoms'_spheres_muB": {"least": -0.09, "most": 0.91, "sum": 2.03}}}, "agreement_on_the_conductance_per_area": {"[1-10]": {"range_across_methods_as_percent_of_their_mean": 12, "it_is": "below the bulk's in every method"}, "[11-2]": {"range_across_methods_as_percent_of_their_mean": 8, "it_is": "below the bulk's in every method"}}, "inside_the_film": {"about": "In r²SCAN. The shares of the conductance along [1-10] weigh each state by its projections on the atoms' spheres, which favour d orbitals.", "layers": 17, "spacings_of_the_top_layers_in_the_bulk_and_here_A": [[2.312, 2.307], [2.312, 2.314], [2.312, 2.312]], "percent_of_the_conductance_by_layer_from_the_top": [["AlTi", 3.9], ["AlTi", 5.6], ["AlTi", 5.8], ["AlTi", 5.9], ["AlTi", 6.2], ["AlTi", 6.4], ["AlTi", 6.6], ["AlTi", 6.6], ["AlTi", 6.5], ["AlTi", 6.7], ["AlTi", 6.6], ["AlTi", 6.4], ["AlTi", 6.0], ["AlTi", 5.7], ["AlTi", 5.5], ["AlTi", 5.7], ["AlTi", 3.9]], "surface_states": {"about": "States with over three quarters of their weight within 5 Å of the outermost atoms. We haven't tested which of them are topological.", "percent_of_the_conductance": 1, "percent_of_the_atoms_that_lie_there": 35}}, "structure_in_r²SCAN": {"repeat_A": [[2.8119, 0.0, 0.0], [0.0, 4.9412, 0.0]], "currents'_directions": {"[1-10]": [1.0, 0.0, 0.0], "[11-2]": [0.0, 1.0, 0.0]}, "atoms_A": [["Al", 2.812, 0.817, 7.447], ["Ti", 1.406, 3.265, 7.602], ["Al", 2.812, 2.301, 9.822], ["Ti", 1.406, -0.178, 9.839], ["Al", 2.812, 3.904, 12.15], ["Ti", 1.406, 1.437, 12.14], ["Al", 2.812, 0.552, 14.454], ["Ti", 1.406, 3.016, 14.459], ["Al", 2.812, 2.159, 16.767], ["Ti", 1.406, -0.312, 16.763], ["Al", 2.812, 3.764, 19.075], ["Ti", 1.406, 1.294, 19.075], ["Al", 2.812, 0.421, 21.383], ["Ti", 1.406, 2.892, 21.383], ["Al", 2.812, 2.021, 23.692], ["Ti", 1.406, -0.449, 23.691], ["Al", 2.812, 3.624, 26.0], ["Ti", 1.406, 1.154, 26.0], ["Al", 2.812, 0.283, 28.308], ["Ti", 1.406, 2.753, 28.309], ["Al", 2.812, 1.883, 30.617], ["Ti", 1.406, -0.588, 30.617], ["Al", 2.812, 3.485, 32.925], ["Ti", 1.406, 1.014, 32.924], ["Al", 2.812, 0.146, 35.233], ["Ti", 1.406, 2.617, 35.237], ["Al", 2.812, 1.753, 37.546], ["Ti", 1.406, -0.711, 37.541], ["Al", 2.812, 3.342, 39.85], ["Ti", 1.406, 0.868, 39.86], ["Al", 2.812, -0.001, 42.178], ["Ti", 1.406, 2.478, 42.162], ["Al", 2.812, 1.483, 44.554], ["Ti", 1.406, -0.965, 44.399]], "their_moments_muB": [-0.01, 1.12, -0.01, 0.32, 0.01, -0.45, 0.0, 0.06, 0.0, 0.2, 0.0, -0.04, 0.0, -0.2, 0.0, 0.06, 0.0, 0.12, 0.0, 0.06, 0.0, -0.2, 0.0, -0.04, 0.0, 0.2, 0.0, 0.06, 0.01, -0.44, -0.01, 0.31, -0.01, 1.12]}, "notes_on_the_results": {"doubts": ["It has moments in r²SCAN, unlike the bulk in these runs. r²SCAN tends to overestimate a metal's moments, so they may be too large or spurious.", "The methods differ by over half on the largest moment, which is part of their spread.", "In r²SCAN two starts ended in different states of the spins. "]}, "run_times": ["r²SCAN relaxation of a bulk crystal, in VASP (2 atoms): 24 s on 16 vCPUs (AMD EPYC).", "r²SCAN bands of a bulk crystal, in VASP (2 atoms): 629 s on 16 vCPUs (Intel Xeon).", "PBEsol relaxation of a bulk crystal, in VASP, 2 runs (2 atoms): 21 to 22 s each on 16 vCPUs (AMD EPYC).", "PBEsol bands of a bulk crystal, in VASP (2 atoms): 284 s on 16 vCPUs (AMD EPYC).", "RPBE relaxation of a bulk crystal, in VASP, 2 runs (2 atoms): 9 to 23 s each on 16 vCPUs (AMD EPYC).", "RPBE bands of a bulk crystal, in VASP (2 atoms): 62 s on 16 vCPUs (AMD EPYC).", "PBEsol relaxation of a film, in VASP, 2 runs (34 atoms): 1,743 to 4,340 s each on 32 vCPUs (AMD EPYC).", "r²SCAN relaxation of a film, in VASP, 2 runs (34 atoms): 4,420 to 5,497 s each on 32 vCPUs (AMD EPYC, Intel Xeon).", "r²SCAN single point of a film, in VASP, 4 runs (34 atoms): 12,323 to 22,288 s each on 32 vCPUs (AMD EPYC, Intel Xeon).", "single point or bands in VASP, with no result as it passed its time limit: 60,004 s on 32 vCPUs (AMD EPYC).", "r²SCAN relaxation of a film, in VASP, which ended unfinished (34 atoms): 9,373 s on 32 vCPUs (Intel Xeon).", "r²SCAN bands of a film, in VASP (34 atoms): 24,529 s on 32 vCPUs (AMD EPYC).", "r²SCAN single point of a bulk crystal, in VASP (2 atoms): 210 s on 16 vCPUs (AMD EPYC).", "PBEsol bands of a film, in VASP (34 atoms): 6,958 s on 32 vCPUs (Intel Xeon).", "PBEsol single point of a film, in VASP (34 atoms): 2,606 s on 32 vCPUs (Intel Xeon).", "PBEsol single point of a bulk crystal, in VASP (2 atoms): 55 s on 16 vCPUs (AMD EPYC).", "RPBE bands of a film, in VASP (34 atoms): 8,697 s on 32 vCPUs (Intel Xeon).", "RPBE single point of a film, in VASP (34 atoms): 5,283 s on 32 vCPUs (AMD EPYC).", "RPBE single point of a bulk crystal, in VASP (2 atoms): 95 s on 16 vCPUs (Intel Xeon)."]}